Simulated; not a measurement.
{"material": "amorphous B₆₂Ti₁₇Si₁₅Al₆ oxide", "family": "silicate glasses and oxynitrides", "design": {"base": "B", "second": "Al", "second_percent": 6, "third": "Si", "third_percent": 15, "fourth": "Ti", "fourth_percent": 17, "nitrogen": 0}, "nominal_atomic_percent": {"Al": 2.26, "B": 23.31, "O": 62.41, "Si": 5.64, "Ti": 6.39}, "method": "One cell of this glass, which learned potentials quenched from the melt and DFT then relaxed. One cell's values scatter about the glass's. Springs kept the hot anions from pairing. So fast a quench leaves more disorder than a real glass has, and the composition may really crystallise or unmix. VASP then calculated the cells in r²SCAN+rVV10 at one k-point, without spin. A cell counts as relaxed if no force is over 0.15 eV/Å. A learned potential proposes how the ions follow a strain or a field, and directions in which it slides are pinned. That can leave one cell's modulus a fifth too high. The moduli are Voigt's averages, an upper bound. Neighbours are counted within 1.32 times the cation's usual distance to its three nearest anions, and their means are over the cations. The mean bond length averages each kind of bond's median. The formation energy is from the elements' crystals and molecules, whose runs had their own cutoff and k-meshes, with no correction. The electrons' responses are plain r²SCAN's. The spectrum is of independent electrons on a finer mesh, with the empty bands raised by HSE06's shift. Tauc's line is fitted where α is 30,000 to 200,000 per cm, and no gap is given where it ends well below the cells' lowest transitions. The index is at 633 nm, from ε∞ in a finite field, with that spectrum's dispersion.", "check_against_measurements": {"summary": "Against measurements on dense films and bulk glasses of oxides and oxynitrides, this method's mean error, and its root-mean-square error in a change, were: density 1% low and 5% (45 cases); Young's modulus 18% low and 21% (29 cases); index 1% high and 3% (34 cases); dielectric constant κ 3% low and 37% (76 cases); Tauc gap 13% low and 23% (31 cases, and 1 with no value). Over amorphous materials of all sorts, they were 1% high and 2% for 50 bond lengths, and 1% high and 13% for 53 coordination numbers. No formation energy or thermal conductivity was compared.", "properties": {"density": {"bar": "met", "least_change_taken_as_resolved": "12%"}, "Young's modulus": {"bar": "missed, with an error in a change of 21% (23% among films), against a bar of 11% and 64% for predicting no change", "least_change_taken_as_resolved": "26%"}, "refractive index": {"bar": "missed, with an error in a change of 4.1% among films, against a bar of 3.5% and 19% for predicting no change", "least_change_taken_as_resolved": "7%"}, "dielectric constant κ": {"bar": "missed, with an error in a change of 37% (45% among films), against a bar of 15% and 90% for predicting no change", "least_change_taken_as_resolved": "57%"}, "Tauc gap": {"bar": "missed, with an error in a change of 23%, against a bar of 9% and 39% for predicting no change", "least_change_taken_as_resolved": "26%"}, "mean bond length": {"bar": "missed, with an error in a change of 2.7% among films, against a bar of 2% and 22% for predicting no change", "least_change_taken_as_resolved": "4%"}, "mean coordination number": {"bar": "missed, with an error in a change of 13% (15% among films), against a bar of 10% and 69% for predicting no change", "least_change_taken_as_resolved": "17%"}}}, "atoms_in_the_cell": {"Al": 2, "B": 24, "O": 63, "Si": 6, "Ti": 6}, "density_g_per_cm3": 2.275, "youngs_modulus_gpa": 41.62, "mean_coordination": 3.447, "mean_bond_length_angstrom": 1.524, "formation_energy_ev_per_atom": -2.754, "static_dielectric_constant": 5.015, "refractive_index": 1.609, "tauc_gap_ev": 5.061, "bulk_modulus_gpa": 22.498, "shear_modulus_gpa": 17.463, "electronic_dielectric_constant": 2.534, "hse06_gap_between_levels_at_gamma_ev": 4.592, "failures": [], "structure_from_the_learned_potential": {"cubic_cell_side_angstrom": 10.826, "positions_angstrom": {"Al": [[6.108, 9.732, 6.826], [8.609, 9.964, 3.13]], "B": [[1.117, 4.266, 7.264], [7.701, 9.0, 0.719], [0.434, 8.316, 9.402], [4.46, 10.332, 5.322], [9.853, 2.621, 4.216], [0.2, 6.896, 3.283], [4.406, 1.575, 2.319], [2.853, 4.749, 0.467], [2.523, 0.321, 9.155], [4.931, 5.102, 10.155], [3.732, 3.624, 3.439], [10.727, 2.658, 8.695], [0.689, 10.315, 5.507], [9.544, 9.834, 10.25], [3.935, 6.846, 0.596], [10.26, 1.603, 6.402], [3.555, 7.591, 4.865], [6.742, 8.812, 9.31], [3.029, 3.576, 5.727], [1.633, 9.472, 7.642], [0.5, 7.319, 0.978], [9.904, 5.592, 1.64], [5.965, 4.504, 2.639], [2.626, 9.76, 3.806]], "O": [[8.869, 3.305, 3.566], [5.894, 4.699, 9.337], [10.385, 2.452, 9.997], [10.649, 9.614, 9.482], [9.576, 7.515, 6.572], [9.009, 8.845, 0.191], [9.777, 2.583, 5.598], [10.601, 0.371, 5.907], [10.571, 6.257, 0.652], [4.051, 1.558, 1.015], [0.75, 7.679, 2.274], [8.766, 2.073, 1.242], [6.724, 3.6, 1.951], [7.518, 9.228, 2.011], [0.088, 2.058, 3.574], [4.505, 9.309, 6.195], [6.661, 8.934, 10.668], [0.593, 3.783, 8.42], [3.835, 4.297, 10.419], [4.176, 3.04, 6.241], [8.908, 0.217, 10.215], [1.9, 3.478, 6.481], [0.576, 7.034, 4.56], [2.82, 10.264, 10.17], [6.257, 2.648, 4.597], [2.176, 10.667, 7.916], [6.04, 9.655, 8.532], [7.801, 2.53, 9.696], [3.584, 2.297, 3.194], [2.523, 1.654, 9.351], [5.004, 6.346, 10.74], [6.648, 2.933, 7.164], [10.415, 7.225, 9.151], [2.845, 6.052, 0.88], [1.108, 8.117, 0.013], [7.381, 7.026, 5.218], [1.948, 3.853, 0.875], [2.916, 8.414, 3.977], [1.214, 1.172, 1.004], [0.842, 5.558, 6.976], [8.535, 5.065, 8.213], [7.546, 7.812, 8.753], [6.561, 5.556, 3.259], [10.313, 1.76, 7.752], [7.825, 0.502, 3.925], [9.209, 8.762, 4.245], [9.007, 4.665, 1.271], [10.076, 10.523, 2.311], [1.513, 8.332, 8.385], [3.559, 10.655, 4.408], [1.125, 9.29, 6.354], [3.878, 8.153, 0.944], [5.838, 4.995, 5.73], [5.504, 0.929, 2.78], [5.656, 0.287, 5.453], [2.397, 10.155, 2.378], [4.587, 4.392, 2.683], [1.223, 10.294, 4.269], [2.847, 7.078, 5.939], [10.15, 5.896, 2.953], [3.028, 4.165, 4.483], [7.667, 9.362, 6.274], [4.796, 7.106, 4.529]], "Si": [[5.736, 3.401, 5.935], [8.47, 8.195, 5.536], [6.116, 6.209, 4.692], [6.377, 1.087, 4.143], [8.986, 1.785, 10.493], [8.345, 3.406, 2.044]], "Ti": [[2.516, 9.269, 0.783], [1.069, 7.167, 6.252], [7.284, 3.833, 8.596], [0.666, 0.579, 2.669], [2.478, 2.164, 0.294], [8.964, 6.841, 8.232]]}}, "structure_relaxed_by_dft": {"cubic_cell_side_angstrom": 10.906, "positions_angstrom": {"Al": [[6.138, 9.825, 6.849], [8.646, 10.037, 3.152]], "B": [[1.128, 4.337, 7.305], [7.77, 9.098, 0.705], [0.428, 8.372, 9.478], [4.484, 10.398, 5.329], [9.928, 2.611, 4.258], [0.203, 6.972, 3.3], [4.417, 1.574, 2.354], [2.886, 4.765, 0.495], [2.484, 0.304, 9.243], [4.983, 5.124, 10.279], [3.778, 3.644, 3.46], [10.85, 2.681, 8.746], [0.687, 10.373, 5.552], [9.637, 9.93, 10.317], [3.962, 6.878, 0.62], [10.357, 1.603, 6.455], [3.568, 7.633, 4.899], [6.803, 8.901, 9.351], [3.079, 3.647, 5.76], [1.611, 9.525, 7.707], [0.514, 7.357, 0.974], [10.009, 5.622, 1.662], [6.031, 4.534, 2.668], [2.633, 9.811, 3.828]], "O": [[8.954, 3.294, 3.588], [5.965, 4.718, 9.471], [10.523, 2.46, 10.058], [10.748, 9.684, 9.558], [9.607, 7.593, 6.615], [9.084, 8.955, 0.184], [9.85, 2.575, 5.644], [10.7, 0.372, 5.945], [10.683, 6.277, 0.661], [4.017, 1.522, 1.058], [0.748, 7.748, 2.272], [8.858, 2.108, 1.226], [6.816, 3.635, 1.997], [7.58, 9.302, 2.007], [0.084, 2.033, 3.621], [4.531, 9.387, 6.22], [6.74, 9.04, 10.713], [0.606, 3.822, 8.452], [3.874, 4.33, 10.518], [4.232, 3.102, 6.266], [9.028, 0.248, 10.275], [1.962, 3.592, 6.533], [0.558, 7.154, 4.584], [2.779, 10.326, 10.265], [6.32, 2.649, 4.658], [2.15, 10.721, 7.998], [6.084, 9.722, 8.556], [7.95, 2.585, 9.732], [3.614, 2.317, 3.23], [2.487, 1.637, 9.453], [5.05, 6.371, 10.876], [6.698, 2.999, 7.234], [10.459, 7.299, 9.227], [2.873, 6.077, 0.909], [1.112, 8.168, 0.006], [7.406, 7.107, 5.247], [1.995, 3.852, 0.913], [2.948, 8.468, 4.009], [1.202, 1.157, 1.061], [0.797, 5.621, 7.006], [8.578, 5.135, 8.27], [7.613, 7.894, 8.797], [6.59, 5.611, 3.286], [10.451, 1.772, 7.8], [7.872, 0.509, 3.929], [9.24, 8.842, 4.277], [9.11, 4.688, 1.308], [10.129, 10.59, 2.35], [1.486, 8.375, 8.435], [3.576, 10.717, 4.413], [1.105, 9.35, 6.414], [3.878, 8.202, 0.934], [5.918, 5.031, 5.749], [5.534, 0.952, 2.814], [5.694, 0.27, 5.456], [2.374, 10.189, 2.394], [4.653, 4.385, 2.698], [1.235, 10.348, 4.315], [2.829, 7.147, 5.978], [10.251, 5.951, 2.975], [3.072, 4.202, 4.499], [7.692, 9.445, 6.299], [4.808, 7.129, 4.59]], "Si": [[5.801, 3.441, 5.979], [8.501, 8.274, 5.572], [6.156, 6.263, 4.721], [6.425, 1.099, 4.169], [9.109, 1.818, 10.558], [8.437, 3.424, 2.063]], "Ti": [[2.516, 9.319, 0.795], [1.053, 7.228, 6.28], [7.345, 3.886, 8.675], [0.644, 0.558, 2.714], [2.459, 2.143, 0.325], [9.021, 6.913, 8.283]]}}, "run_times": ["melt and quench on the learned potential PET-MAD-S 1.6 (with VASP's single points, to correct its pressure), 6 runs (101 to 104 atoms): 3,591 to 6,326 s each on 4 vCPUs (AMD EPYC, Intel Xeon).", "r²SCAN+rVV10 relaxation in VASP, 6 runs (101 to 104 atoms): 504 to 2,031 s each on 16 vCPUs (AMD EPYC, Intel Xeon).", "r²SCAN response to a field in VASP, 4 runs (101 to 104 atoms): 1,007 to 2,326 s each on 16 vCPUs (AMD EPYC, Intel Xeon).", "r²SCAN response to a field in VASP (again, by damped steps, as the Born charges had missed their sum rule), 2 runs (101 atoms): 1,966 to 2,981 s each on 16 vCPUs (AMD EPYC).", "r²SCAN+rVV10 force constants in VASP, 3 runs (101 to 104 atoms): 854 to 1,321 s each on 16 vCPUs (AMD EPYC).", "r²SCAN+rVV10 elastic constants in VASP, 5 runs (101 to 104 atoms): 818 to 1,659 s each on 16 vCPUs (AMD EPYC, Intel Xeon).", "HSE06 levels in VASP, 4 runs (101 to 104 atoms): 92 to 183 s each on 16 vCPUs (AMD EPYC, Intel Xeon).", "r²SCAN optical spectrum in VASP, 4 runs (101 to 104 atoms): 541 to 846 s each on 16 vCPUs (AMD EPYC, Intel Xeon).", "r²SCAN+rVV10 elastic constants in VASP, with no result: 1,307 s on 16 vCPUs (AMD EPYC).", "r²SCAN response to a field in VASP (again, by damped steps, as the Born charges had missed their sum rule), with no result: 2,835 s on 16 vCPUs (AMD EPYC)."]}